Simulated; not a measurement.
{"formula": "V4CAs2", "space_group": "Pbam", "property": "plasma frequency and Fermi velocity", "method": {"name": "r²SCAN", "program": "The DFT code and BoltzTraP2 26.3.1", "known_error": "In our tests on 28 metals, its plasma frequencies missed the measured ones by 13% in the median and were mostly too high, most of all in the magnets Fe and FeSn, at 1.7 and 2.6 times the measured."}, "notes": ["BoltzTraP2 interpolated the bands from 264 irreducible k-points. The sums over the Fermi surface are at 300 K, without spin–orbit coupling. The plasma frequency is Drude's, unscreened. All electrons are taken to have one mean free path λ, which isn't calculated. Correlations that make electrons heavier are left out.", "These are the figures of the magnetic order that is given, and can change much with that order.", "The remaining notes are on the crystal's structure and ground state.", "r²SCAN can give a metal moments that are too large, or that the real one lacks, and can choose the wrong order."], "values": {"plasma_frequency_eV": 2.33, "rms_fermi_velocity_1e5_m_per_s": 2.21, "resistivity_times_mean_free_path_1e-16_ohm_m2": 21.6, "lowest_plasma_frequency_eV": 1.31, "highest_plasma_frequency_eV": 3.15, "resistivity_times_mean_free_path_along_best_axis_1e-16_ohm_m2": 12.9, "resistivity_times_mean_free_path_along_worst_axis_1e-16_ohm_m2": 55.0}, "structure": {"cell": {"a": 6.274, "b": 9.262, "c": 3.145}, "sites": [["V", "4g", 0.1308, 0.195, 0], ["V", "4h", 0.1854, 0.928, 0.5], ["C", "2a", 0, 0, 0], ["As", "4h", 0.0699, 0.6499, 0.5]], "relaxed_in": "r²SCAN", "starting_structure": "a calculated one from the Alexandria database"}, "ground_state": {"method": "r²SCAN", "program": "dft", "energy_above_hull_meV_per_atom": 44, "magnetic_order": "antiferromagnetic"}, "notes_on_the_results": {"notes": ["The plasma frequency is 3.15 eV along b, 2.18 along a and 1.31 along c, with a root mean square of 2.33. On their own k-mesh, these sums have 0.55 states per eV and atom at the Fermi level.", "The resistivity times λ is 12.9 × 10⁻¹⁶ Ω m² along b, 23.1 along a and 55.0 along c, with a harmonic mean of 21.6."]}, "run_times": {"this_property": ["r²SCAN single point with band energies, 5 runs (28 atoms, 240 k-points, spin-polarised): from 89 s (bands at 50 k-points) to 3.5 min (bands at 320 k-points) on 16 vCPUs (AMD EPYC), summing to 13 min.", "BoltzTraP2, band interpolation and Boltzmann transport, 3 runs (28 atoms, 28 bands): from 5 s (50 irreducible k-points) to 6 s (264 irreducible k-points) on 4 vCPUs (AMD EPYC), summing to 16 s.", "Together these used 3.5 vCPU-hours."]}}